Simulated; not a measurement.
{"formula": "AgBi3O6", "space_group": "P2_1/c", "property": "band gap", "method": {"name": "HSE06, without phonons or spin–orbit coupling, but for the values that name the coupling", "program": "dft", "known_error": "In our tests on 80 compounds of Cu or Ag, HSE06 missed the measured gap by 0.35 eV on average, and was usually too narrow."}, "notes": ["HSE06's band edges were sought on its k-mesh, at points where the ground state's bands lie at or near their edges, and where its own levels pointed to a narrower gap. So a place that symmetry doesn't fix is usually taken from those bands, and is only rough.", "The change that spin–orbit coupling makes to the gap is from HSE06 made self-consistent with it.", "Coordinates of k are in the reciprocal axes of the conventional cell."], "values": {"band_gap_eV": 2.24, "gap_type": "indirect", "valence_top_at": "near k = (0.2, 0, 0)", "conduction_bottom_at": "near k = (0, 0.27, 0)", "least_direct_gap_eV": 2.31, "least_direct_gap_at": "near k = (0, 0.23, 0)", "band_gap_with_spin_orbit_eV": 2.17, "least_direct_gap_with_spin_orbit_eV": 2.24}, "structure": {"cell": {"a": 5.797, "b": 6.406, "c": 9.644, "beta": 124.09}, "sites": [["Ag", "2a", 0, 0, 0], ["Bi", "2d", 0.5, 0, 0.5], ["Bi", "4e", 0.2383, 0.0408, 0.7496], ["O", "4e", 0.1276, 0.1438, 0.4477], ["O", "4e", 0.3039, 0.7054, 0.4279], ["O", "4e", 0.4165, 0.0681, 0.259]], "relaxed_in": "r²SCAN", "starting_structure": "a calculated one from the Alexandria database"}, "ground_state": {"method": "r²SCAN", "program": "dft", "energy_above_hull_meV_per_atom": 38, "band_gap_eV": 1.3, "band_gap_with_spin_orbit_eV": 1.25, "magnetic_order": "none"}, "run_times": {"this_property": ["HSE06 single point with band energies, 2 runs (20 atoms): 19 s (12 k-points, bands at 4 k-points) and 42 s (60 k-points, bands at 10 k-points) on 16 vCPUs (AMD EPYC).", "HSE06+SOC single point with band energies (20 atoms, 12 k-points, bands at 4 k-points): 80 s on 32 vCPUs (AMD EPYC).", "Together these used 59 vCPU-minutes."]}}